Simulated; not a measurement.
{"formula": "Mn3RuRh12", "space_group": "P4/mmm", "property": "Bader charges", "method": {"name": "r²SCAN, with Bader's analysis of the density", "program": "our DFT code", "known_error": "In our tests on over 100 crystals, our DFT code's and VASP's mean charges of an element differed by 0.01 e in the median, and by about 0.3 e at most, in perchlorates, where our DFT code's match a calculation with all the electrons."}, "notes": ["Sites are numbered by element in the order of the structure's list, and are given only where an element's atoms differ by 0.05 e or more.", "A Bader charge is not an oxidation state: in a salt it's usually smaller, and in an alloy it also counts how the atoms share the space.", "Our own script averages the atoms' charges, and gives any maximum of the density on a bond between two like atoms of a non-metal or metalloid to those atoms.", "Electrons between the atoms, as in an electride, count as an atom's unless the density has a maximum there.", "The remaining notes are on the crystal's structure and ground state.", "r²SCAN can give a metal moments that are too large, or that the real one lacks, and can choose the wrong order."], "values": {"mean_charges_e": {"Mn": 0.91, "Ru": 0.25, "Rh": -0.25}, "charges_of_unlike_sites_e": {"Rh1": -0.31, "Rh2": -0.06, "Rh3": -0.31, "Rh4": -0.31, "Rh5": -0.19}, "mean_basin_volumes_Å3": {"Mn": 9.9, "Ru": 13.3, "Rh": 14.7}}, "structure": {"cell": {"a": 3.79, "c": 15.272}, "sites": [["Mn", "1a", 0, 0, 0], ["Mn", "2g", 0, 0, 0.2494], ["Ru", "1b", 0, 0, 0.5], ["Rh", "1c", 0.5, 0.5, 0], ["Rh", "1d", 0.5, 0.5, 0.5], ["Rh", "2h", 0.5, 0.5, 0.2504], ["Rh", "4i", 0, 0.5, 0.1248], ["Rh", "4i", 0, 0.5, 0.3773]], "relaxed_in": "r²SCAN", "starting_structure": "a calculated one from the Alexandria database"}, "ground_state": {"method": "r²SCAN", "program": "our DFT code", "energy_above_hull_meV_per_atom": 12, "magnetic_order": "antiferromagnetic"}, "run_times": {"this_property": ["Our DFT code, r²SCAN single point with Bader charges (32 atoms, 648 k-points, spin-polarised): 14 min on 16 vCPUs (Intel Xeon)."]}}